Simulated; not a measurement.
{"formula": "TbDyI6", "space_group": "C2", "property": "refractive index and optical absorption", "method": {"name": "r²SCAN+rVV10 by independent particles, moved to HSE06's gap, without excitons, local fields, phonons or spin–orbit coupling", "program": "our DFT code", "known_error": "We have no test with 4f electrons held in the core, and in our tests on 54 other crystals with direct gaps over 1.2 eV, it missed the refractive index measured below the gap by 3% on average."}, "notes": ["The onsets share the error of HSE06's gap. In our tests on six semiconductors with 4f electrons in the core, HSE06's gap was narrower than the measured one, mostly an edge of absorption, by 0.35 eV on average and by up to 0.6.", "Coordinates of k are in the reciprocal axes of the conventional cell.", "The remaining notes are on the crystal's structure and ground state.", "Tb and Dy are calculated as trivalent, with their 4f electrons held in the core, so those moments and levels are left out. Their PAW files are pslibrary's, regenerated with an added f projector that was set by agreement with VASP.", "The gap in r²SCAN+rVV10 is usually too narrow, but the 4f levels that are left out, above all Pr's and Tb's, can really lie inside a wide gap, and make the real one narrower still.", "With spin–orbit coupling a gap in r²SCAN+rVV10 is usually too narrow, so it needn't be nearer the real one than the gap without.", "The ground state's values with spin–orbit coupling are our DFT code's without it, plus the changes that VASP finds in r²SCAN, since our DFT code can't add it with our PAW files that hold 4f electrons in the core."], "caution": "Some of these results are doubtful; see the notes after them.", "structure": {"cell": {"a": 7.498, "b": 12.973, "c": 7.425, "beta": 109.62}, "sites": [["Tb", "2a", 0, 0, 0], ["Dy", "2a", 0, 0.3331, 0], ["I", "4c", 0.2399, 0.1672, 0.2533], ["I", "4c", 0.2456, 0.3369, 0.7507], ["I", "4c", 0.2474, 0.9955, 0.7505]], "relaxed_in": "r²SCAN+rVV10", "starting_structure": "a calculated one from the Open Quantum Materials Database"}, "values": {"refractive_index_at_long_wavelengths": 2.09, "electronic_permittivity": 4.37, "refractive_index_at_589_nm": 2.18, "refractive_index_at_589_nm_by_polarisation": {"perpendicular to the ab plane": 2.15, "along a": 2.2, "along b": 2.2}, "birefringence_at_long_wavelengths": 0.034, "birefringence_at_589_nm": 0.046, "abbe_number": 15, "onset_of_direct_absorption_at_1_per_μm_eV": 3.94, "onset_above_band_gap_eV": 0.43, "onset_of_direct_absorption_at_10_per_μm_eV": 4.12, "direct_absorption_at_589_nm_per_μm": 0, "efficiency_of_an_ideal_solar_cell_0.5_μm_thick_by_direct_absorption_percent": 0.1}, "ground_state": {"method": "r²SCAN+rVV10", "program": "our DFT code", "energy_above_hull_meV_per_atom": 3, "magnetic_order_without_4f_moments": "none"}, "notes_on_the_results": {"notes": ["Every transition is moved up by 0.56 eV, which makes the least direct gap 3.52 eV, as in HSE06. That is also its band gap, to within 0.02 eV.", "The transition across r²SCAN+rVV10's least direct gap, at the zone-boundary point k = (0, 1, 0), is forbidden or nearly so: its Kane energy 2|p|²/m is under 0.01 eV. The first transition at that point whose mean Kane energy is 1 eV or more lies 0.55 eV higher.", "Direct absorption that is under 1 per μm, but can still matter in a thick piece, begins at the least direct gap of 3.52 eV.", "The polarisations' onsets lie close together: their spread, from where one reaches 1 per μm to where all do, is 0.06 eV.", "Up to 11 eV, the mean ε₂, smoothed by 0.1 eV, has peaks of 7.7 at 4.5 eV and 6.0 at 6.8 eV.", "Local fields would lower the index and the absorption most for light polarised perpendicular to its layers. In our tests on four layered semiconductors, that index less the one within the layers was 0.2 to 0.6 too high, so a large birefringence may be half the real one, and a small one many times too small or of the wrong sign. If p, d or f levels of I form a band edge, spin–orbit coupling mixes them, which can brighten a weak or forbidden transition, though not one that parity forbids. The 4f electrons of Tb and Dy are held in the core, so every transition from or to them is missing, and the real crystal can absorb light below these onsets.", "Spin–orbit coupling, which is left out, narrows the least direct gap by an estimated 0.14 eV, and may move the onsets by as much. A solar cell's efficiency could be far from this one.", "The remaining notes are on the crystal's structure and ground state.", "The ground state's band edges weren't searched for again with spin–orbit coupling, so its gap with that may be too wide."]}, "run_times": {"this_property": ["Our DFT code, HSE06 single point with band energies (8 atoms, 3×3×3 k-mesh, bands at 5 k-points): 2.4 min on 16 vCPUs (Intel Xeon).", "Our DFT code, r²SCAN+rVV10 single point with independent-particle optics (8 atoms, 60 k-points, 129 bands, k·p interpolation between the k-points): 3.5 min on 4 vCPUs (Intel Xeon).", "Our DFT code, r²SCAN+rVV10 single point with independent-particle optics (8 atoms, 60 k-points, 1 k-point for the optics, 32 empty bands): 79 s on 4 vCPUs (Intel Xeon).", "Together these used 57 vCPU-minutes."]}}